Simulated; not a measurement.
{"formula": "Cu2CdGeTeSe3", "space_group": "Cm", "property": "Seebeck coefficient against doping and temperature", "of": {"carriers": "electrons"}, "method": {"name": "Boltzmann equation at a constant relaxation time, on HSE06's bands with spin–orbit coupling, as our own script fitted them to its levels and r²SCAN's", "program": "The DFT code and BoltzTraP2 26.3.1", "known_error": "In our tests on five undoped semimetals at 300 K, it had the wrong sign in two, and missed the measured coefficients by 8 to 79 μV/K, while it gave another, Fe₂VAl, a false gap of about 1 eV. In later tests with the DFT code on ScAs and WSi₂, whose bands overlap by over 1 eV, it had the right signs, and missed their small coefficients by up to 7 μV/K. In our tests on 16 doped crystals with gaps under 1 eV in r²SCAN, it missed 66 measured coefficients by 20 μV/K in the median, and nine in ten by under 70."}, "notes": ["BoltzTraP2 interpolated the bands from 393 k-points that symmetry leaves distinct, and misses further points near the edges by about 1 meV.", "Each mass is that of one parabolic band with as many electrons and the same conductivity or Seebeck coefficient. Those are of the electrons alone, and count the undoped crystal's own among them.", "The values without an axis are for grains of all orientations side by side. In so low a symmetry the axes are the conductivity's principal ones, which are found anew at each doping and temperature.", "While one sign of carrier conducts, the coefficient depends on how the relaxation time changes with energy, and not on its length. The second set of values has scattering in proportion to the density of states, which in doped crystals missed measurements by more, nearly always falling short, and sometimes had the wrong sign.", "Doping only moves the Fermi level in the static crystal's bands, which is crude at 10²¹ per cm³. Phonon drag and polarons are left out, and whether the crystal can be so doped or so heated isn't calculated.", "The remaining notes are on the crystal's structure and ground state.", "The ground state's two gaps alone don't show whether spin–orbit coupling has inverted the bands.", "r²SCAN+rVV10 puts Cu's and Ag's filled d levels too high, so such a compound's gap is typically 0.6 to 1.1 eV too narrow, and can close."], "caution": "Some of these results are doubtful; see the notes after them.", "structure": {"cell": {"a": 8.29, "b": 8.259, "c": 6.937, "beta": 125.91}, "sites": [["Cu", "4b", 0, 0.2365, 0], ["Cd", "2a", 0.4921, 0, 0.4749], ["Ge", "2a", 0.978, 0, 0.4824], ["Te", "2a", 0.3632, 0, 0.7678], ["Se", "2a", 0.8868, 0, 0.7536], ["Se", "4b", 0.3545, 0.2704, 0.2157]], "relaxed_in": "r²SCAN+rVV10", "starting_structure": "a calculated one from the Open Quantum Materials Database"}, "values": {"net_doping_per_cm3": [1e+18, 1e+19, 1e+20, 1e+21], "seebeck_coefficient_microvolt_per_K": {"300 K": [-198, -78, -43, null], "600 K": [-316, -163, -87, null], "900 K": [-391, -240, -127, null]}, "seebeck_coefficient_with_scattering_by_density_of_states_microvolt_per_K": {"300 K": [-144, -14, -6, null], "600 K": [-226, -57, -2, null], "900 K": [-287, -110, -7, null]}, "seebeck_coefficient_by_axis_microvolt_per_K": {"best conducting": {"300 K": [-197, -76, -46, null], "600 K": [-312, -159, -92, null], "900 K": [-387, -249, -134, null]}, "second": {"300 K": [-200, -81, -41, null], "600 K": [-321, -170, -83, null], "900 K": [-394, -233, -122, null]}, "third": {"300 K": [-197, -77, -41, null], "600 K": [-313, -160, -84, null], "900 K": [-392, -236, -125, null]}}, "conductivity_over_relaxation_time_1e18_per_ohm_m_s": {"300 K": [0.26, 2.0, 11, null], "600 K": [0.21, 1.8, 11, null], "900 K": [0.17, 1.5, 10, null]}, "conductivity_over_relaxation_time_by_axis_1e18_per_ohm_m_s": {"best conducting": {"300 K": [0.29, 2.2, 13, null], "600 K": [0.23, 1.9, 12, null], "900 K": [0.18, 1.6, 11, null]}, "second": {"300 K": [0.26, 2.1, 12, null], "600 K": [0.21, 1.8, 11, null], "900 K": [0.18, 1.5, 10, null]}, "third": {"300 K": [0.24, 1.8, 9.6, null], "600 K": [0.19, 1.6, 9.2, null], "900 K": [0.15, 1.3, 8.5, null]}}, "undoped_seebeck_coefficient_microvolt_per_K": {"600 K": -403, "900 K": -266}, "undoped_seebeck_coefficient_with_scattering_by_density_of_states_microvolt_per_K": {"600 K": -600, "900 K": -395}, "undoped_seebeck_coefficient_by_axis_microvolt_per_K": {"best conducting": {"600 K": -310, "900 K": -206}, "second": {"600 K": -428, "900 K": -282}, "third": {"600 K": -492, "900 K": -326}}, "undoped_conductivity_over_relaxation_time_1e18_per_ohm_m_s": {"600 K": 0.0025, "900 K": 0.051}, "undoped_conductivity_over_relaxation_time_by_axis_1e18_per_ohm_m_s": {"best conducting": {"600 K": 0.0028, "900 K": 0.057}, "second": {"600 K": 0.0027, "900 K": 0.053}, "third": {"600 K": 0.0021, "900 K": 0.042}}, "undoped_carriers_of_each_sign_per_cm3": {"600 K": 9600000000000000.0, "900 K": 2.4e+17}, "fermi_level_above_the_conduction_band_bottom_eV": {"300 K": [0.02, 0.14, 0.35, null], "600 K": [-0.05, 0.1, 0.33, null], "900 K": [-0.15, 0.04, 0.3, null]}, "conductivity_mass_in_electron_masses": {"300 K": [0.11, 0.14, 0.25, null], "600 K": [0.13, 0.16, 0.26, null], "900 K": [0.17, 0.19, 0.28, null]}, "seebeck_mass_in_electron_masses": {"300 K": [0.094, 0.13, 0.31, null], "600 K": [0.12, 0.16, 0.33, null], "900 K": [0.18, 0.21, 0.35, null]}, "highest_power_factor_over_relaxation_time_1e10_W_per_m_K2_s": {"300 K": 2.5, "600 K": 9.0, "900 K": 18}, "doping_at_that_power_factor_per_cm3": {"300 K": 3e+20, "600 K": 3e+20, "900 K": 3e+20}, "seebeck_coefficient_at_that_power_factor_microvolt_per_K": {"300 K": -33, "600 K": -62, "900 K": -92}, "with_a_coefficient_of_at_least_100_microvolt_per_K": {"highest_power_factor_over_relaxation_time_1e10_W_per_m_K2_s": {"300 K": 1.1, "600 K": 7.6, "900 K": 18}, "doping_at_that_power_factor_per_cm3": {"300 K": 5e+18, "600 K": 6e+19, "900 K": 2e+20}, "seebeck_coefficient_at_that_power_factor_microvolt_per_K": {"300 K": -100, "600 K": -101, "900 K": -101}}, "gap_of_these_bands_eV": 0.72}, "ground_state": {"method": "r²SCAN+rVV10", "program": "dft", "energy_above_hull_meV_per_atom": 17, "magnetic_order": "none"}, "notes_on_the_results": {"notes": ["The bands are r²SCAN's, corrected by a fit to HSE06's own levels at 50 k-points. Near the edges the fit misses a point that is left out of it by about 10 meV, on average.", "The bands have a gap of 0.72 eV, against a gap of 0.10 eV in r²SCAN with spin–orbit coupling. HSE06 was made self-consistent on a thin k-mesh, which can widen a narrow gap by about 0.05 eV.", "Within 0.3 eV of their bottom, the conduction bands have minima at Γ (one valley) and at the zone-boundary point k = (0, 1, 0) (one valley, 0.20 eV higher). Here k is in the reciprocal axes of the conventional cell. Near the valence band's top the fit misses one of HSE06's own levels by 31 meV. Valleys with a barrier of under 15 meV between them count as one.", "The undoped crystal's own electrons and holes change the coefficient by 10 μV/K or more up to 10¹⁸ per cm³ at 900 K, and the second set's often at heavier doping and lower temperature too. Those values hang on the gap, and on giving electrons and holes the same relaxation time.", "The undoped values hang on the gap, and the coefficient above all on the assumption that electrons and holes have the same relaxation time. At 600 K they hold only for a perfect crystal, since a real one's defects can outnumber so few carriers. At 300 K the gap is too wide for the sums to give them.", "A null Seebeck coefficient at one doping is where the Fermi level would lie over 0.5 eV beyond the gap, which wasn't calculated.", "The highest power factor is sought among the dopings of 10¹⁷ to 10²¹ per cm³ that give the coefficient the carriers' own sign, and leave the Fermi level within 0.5 eV of the gap. At 300 K it is still rising at one of those limits. At 300, 600 and 900 K its coefficient is under 100 μV/K in size, so the carriers' own conduction of heat would leave a poor thermoelectric."]}, "run_times": {"this_property": ["r²SCAN single point, 2 runs (8 atoms): 12 s (60 k-points) and 26 s (200 k-points) on 4 vCPUs (AMD EPYC).", "r²SCAN single point with band energies (8 atoms, 128 k-points, bands at 172 k-points): 19 s on 16 vCPUs (AMD EPYC).", "r²SCAN single point with band energies (8 atoms, 128 k-points, bands at 15 k-points): 20 s on 4 vCPUs (AMD EPYC).", "r²SCAN+SOC single point with band energies, 9 runs (8 atoms, 100 k-points): from 23 s (bands at 7 k-points) to 57 s (bands at 81 k-points) on 16 vCPUs (AMD EPYC), summing to 5.7 min.", "Gaussian-process model of a hybrid's correction to the bands, 4 runs: 2 to 3 s each on 4 vCPUs (Intel Xeon), summing to 10 s.", "HSE06+SOC single point with band energies, 3 runs (8 atoms, 16 k-points, light settings): from 2.8 min (bands at 12 k-points) to 3.8 min (bands at 18 k-points) on 16 vCPUs (AMD EPYC), summing to 9.7 min.", "BoltzTraP2, band interpolation and Boltzmann transport (8 atoms, 8 bands, 393 irreducible k-points): 19 s on 4 vCPUs (Intel Xeon).", "BoltzTraP2, band interpolation and search for valleys (8 atoms, 8 bands, 393 irreducible k-points): 18 s on 4 vCPUs (Intel Xeon).", "Together these used 4.3 vCPU-hours."]}}